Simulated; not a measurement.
{"formula": "Y6As5Se", "space_group": "C2/m", "property": "orbital make-up of the electronic states", "method": {"name": "r²SCAN, with Löwdin's projections of the states", "program": "our DFT code", "known_error": "In our tests on 61 crystals, our DFT code and VASP agreed within 0.05 eV on a centre and 1 point on a share nine times in ten, but another choice of orbitals often changes a share by 10 to 60% of itself, and typically moves a centre by 0.1 eV, or by 0.3 for an early metal's d and 0.7 for a metal's p."}, "notes": ["Our DFT code projects the states on free atoms' orbitals, made orthogonal by Löwdin's method, and our own script averages over energy, so counts and shares are approximate.", "A shell's centre is the mean energy of the middle 80% of its filled states, over all its element's atoms, and its marks are the means around their 10% and 90% points. Its count includes its share of the bonds, so a formally empty shell has one too.", "Energies are from the Fermi level, and states are counted down to −17 eV. A shell may have gaps between its marks, so its centre is a mean and needn't be a level. Weight in a distant band can pull a mark far out, and the centre too.", "Densities of states are of both spins, and are converged to about 5%, except beside narrow peaks and in dips. Those at the Fermi level are averaged over about 0.1 eV, so beside a steep edge they take in its tail.", "The rest of the states lies in shells that aren't named, such as most elements' outer s, or in no orbital, as between the atoms. Most metals' empty p shells aren't projected on, so their neighbours' counts and shares take in part of that weight.", "The d shell of Y is wide enough to take in part of the neighbours' states, so its weight in the filled states and at the Fermi level can be too high.", "These states are calculated without spin–orbit coupling, which would split Se 4p."], "values": {"filled_shells": {"Y 4d": {"electrons_per_atom": 1.9, "centre_eV": null, "lower_mark_eV": null, "upper_mark_eV": -1.4}, "As 4s": {"electrons_per_atom": 1.5, "centre_eV": -11.03, "lower_mark_eV": -11.4, "upper_mark_eV": -10.6}, "As 4p": {"electrons_per_atom": 4.0, "centre_eV": -2.94, "lower_mark_eV": -4.3, "upper_mark_eV": -1.9}, "Se 4p": {"electrons_per_atom": 4.7, "centre_eV": -4.54, "lower_mark_eV": -5.1, "upper_mark_eV": -3.0}}, "states_at_the_fermi_level_per_eV_per_atom": 0.17, "mean_states_per_eV_per_atom_in_ranges_from_the_fermi_level": {"−1.5 to 0 eV": 0.091, "−0.3 to 0 eV": 0.14, "0 to 0.3 eV": 0.2, "0 to 1.5 eV": 0.36}, "shares_at_the_fermi_level_percent": {"Y 4d": 81, "As 4p": 13, "Se 4p": 2, "the rest": 4}, "states_at_the_fermi_level_per_eV_per_atom_of_its_element": {"Y 4d": 0.27, "As 4s": 0.001, "As 4p": 0.052, "Se 4p": 0.037}}, "structure": {"cell": {"a": 7.124, "b": 12.329, "c": 7.12, "beta": 109.53}, "sites": [["Y", "4i", 0.2451, 0, 0.7537], ["Y", "8j", 0.2458, 0.1697, 0.2465], ["As", "2a", 0, 0, 0], ["As", "4g", 0, 0.3351, 0], ["As", "4h", 0, 0.1669, 0.5], ["Se", "2d", 0, 0.5, 0.5]], "relaxed_in": "r²SCAN", "starting_structure": "a calculated one from the Alexandria database"}, "ground_state": {"method": "r²SCAN", "program": "our DFT code", "energy_above_hull_meV_per_atom": 0, "magnetic_order": "none"}, "notes_on_the_results": {"notes": ["Part of Y 4d lies far down, among the s bands, which pull its lower mark down to −9.5 eV, and can pull its centre too, which comes out at −3.51 eV, so neither is given as a value.", "Within 1.5 eV of the Fermi level the density of states, per eV and atom and averaged over about 0.1 eV, is highest (0.63) at the upper end of that range. Within 1.5 eV of the Fermi level it is lowest (0.041) at −0.90 eV."]}, "run_times": {"this_property": ["Our DFT code, r²SCAN single point with density of states (12 atoms, 6×6×6 k-mesh, 1,210-point k-mesh for the density of states): 71 s on 16 vCPUs (AMD EPYC)."]}}